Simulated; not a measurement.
{"formula": "TbMoO4Br", "space_group": "P-1", "property": "effective masses", "method": {"name": "r²SCAN without spin–orbit coupling or phonons, as the bare bands' conductivity masses, averaged over each edge's carriers at 300 K", "program": "Our DFT code and BoltzTraP2 26.3.1", "known_error": "We have no test with 4f electrons in the core, and in our tests against HSE06 with spin–orbit coupling, r²SCAN's mean masses were 8% off for the electrons of 12 semiconductors and 13% off for the holes of nine, which were mostly too light."}, "notes": ["A carrier's mass is the harmonic mean over directions.", "The distance to the next band is the least at one k-point, among the states within 0.1 eV of the edge.", "Real 4f levels, which are left out, can lie within the gap, and then take the place of a band edge.", "Values are capped at 50 mₑ. A heavier mass is only rough, and the interpolation's noise can make it far too light.", "Coordinates of k are in the reciprocal axes of the conventional cell.", "The remaining notes are on the crystal's structure and ground state.", "Tb is calculated as trivalent, with its 4f electrons held in the core, so their moment and levels are left out. Its PAW file is pslibrary's, regenerated with an added f projector that was set by agreement with VASP.", "Tb's filled 4f level can really lie above the anions' bands, and narrow the gap greatly.", "The gap in r²SCAN is usually too narrow, unless a real 4f level lies inside it."], "caution": "The crystal's structure or ground state is in some doubt; see the notes after the results.", "structure": {"cell": {"a": 6.869, "b": 7.22, "c": 10.972, "alpha": 105.12, "beta": 107.48, "gamma": 93.13}, "sites": [["Tb", "2i", 0.1099, 0.3469, 0.233], ["Tb", "2i", 0.1464, 0.1217, 0.7322], ["Mo", "2i", 0.2317, 0.8131, 0.1335], ["Mo", "2i", 0.2743, 0.5932, 0.6285], ["O", "2i", 0.1037, 0.017, 0.1804], ["O", "2i", 0.1234, 0.649, 0.2012], ["O", "2i", 0.1571, 0.7934, 0.7015], ["O", "2i", 0.1677, 0.7287, 0.96], ["O", "2i", 0.1716, 0.5082, 0.4533], ["O", "2i", 0.2153, 0.4157, 0.7009], ["O", "2i", 0.4591, 0.3504, 0.328], ["O", "2i", 0.501, 0.132, 0.7938], ["Br", "2i", 0.2419, 0.0102, 0.4825], ["Br", "2i", 0.3103, 0.2865, 0.021]], "relaxed_in": "r²SCAN", "starting_structure": "a calculated one from the Materials Project"}, "values": {"electron_mass_mₑ": 1.7, "electron_masses_by_direction_mₑ": {"at 16° from [101]": 1.3, "at 23° from [1−1−1]": 1.9, "at 21° from [110]": 1.9}, "electron_density_of_states_mass_mₑ": 1.6, "effective_density_of_conduction_states_at_300_K_per_cm3": 5e+19, "conduction_bottom_at": "zone-boundary point k = (0.5, 0, −0.5)", "distance_to_the_next_conduction_band_eV": 0.24, "hole_mass_mₑ": 1.2, "hole_masses_by_direction_mₑ": {"along a": 0.39, "at 3° from b": "over 50", "normal to the ab plane": "over 50"}, "hole_density_of_states_mass_mₑ": 5.4, "effective_density_of_valence_states_at_300_K_per_cm3": 3.2e+20, "valence_top_at": "zone-boundary point k = (0, 0.5, −0.5)", "distance_to_the_next_valence_band_eV": 0.65}, "ground_state": {"method": "r²SCAN", "program": "our DFT code", "energy_above_hull_meV_per_atom": 0, "magnetic_order_without_4f_moments": "none"}, "notes_on_the_results": {"notes": ["Holes, whose edge lies at the zone-boundary point k = (0, 0.5, −0.5): 0.39 mₑ along a, 340 at 3° from b and 2100 normal to the ab plane, with a harmonic mean of 1.16. Their density-of-states mass, with all bands and valleys, is 5.45 mₑ. At the edge's own wavevector, the next band lies 0.87 eV lower. Among the states within 0.1 eV of the edge, that vertical distance falls to about 0.65 eV.", "The remaining notes are on the crystal's structure and ground state.", "Learned potentials relaxed some other structures of this formula and put them higher, and DFT didn't calculate them, so one may still be lower."]}, "run_times": {"this_property": ["Our DFT code, r²SCAN single point with band energies, 5 runs (28 atoms, 20 k-points): from 25 s (bands at 61 k-points) to 53 s (bands at 320 k-points) on 16 vCPUs (AMD EPYC), summing to 3.1 min.", "BoltzTraP2, band interpolation and Boltzmann transport (28 atoms, 5 bands, 579 irreducible k-points): 7 s on 4 vCPUs (AMD EPYC).", "Together these used 51 vCPU-minutes."]}}